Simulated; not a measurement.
{"formula": "Ti2Pd3Sb", "space_group": "C2/m", "property": "orbital make-up of the electronic states", "method": {"name": "r²SCAN, with Löwdin's projections of the states", "program": "our DFT code", "known_error": "In our tests on 61 crystals, our DFT code and VASP agreed within 0.05 eV on a centre and 1 point on a share nine times in ten, but another choice of orbitals often changes a share by 10 to 60% of itself, and typically moves a centre by 0.1 eV, or by 0.3 for an early metal's d and 0.7 for a metal's p."}, "notes": ["Our DFT code projects the states on free atoms' orbitals, made orthogonal by Löwdin's method, and our own script averages over energy, so counts and shares are approximate.", "A shell's centre is the mean energy of the middle 80% of its filled states, over all its element's atoms, and its marks are the means around their 10% and 90% points. Its count includes its share of the bonds, so a formally empty shell has one too.", "Energies are from the Fermi level, and states are counted down to −12 eV, or −17 for Ti 3d, Sb 5s and Sb 5p. A shell may have gaps between its marks, so its centre is a mean and needn't be a level. Weight in a distant band can pull a mark far out, and the centre too.", "Densities of states are of both spins, and are converged to about 5%, except beside narrow peaks and in dips. Those at the Fermi level are averaged over about 0.1 eV, so beside a steep edge they take in its tail.", "The rest of the states lies in shells that aren't named, such as most elements' outer s, or in no orbital, as between the atoms. Most metals' empty p shells aren't projected on, so their neighbours' counts and shares take in part of that weight.", "These states are calculated without spin–orbit coupling, which would split Sb 5p.", "The remaining notes are on the crystal's structure and ground state.", "r²SCAN can give a metal moments that are too large, or that the real one lacks, and can choose the wrong order."], "caution": "The crystal's structure or ground state is in some doubt; see the notes after the results.", "values": {"filled_shells": {"Ti 3d": {"electrons_per_atom": 2.8, "centre_eV": -2.03, "lower_mark_eV": -5.0, "upper_mark_eV": -0.2}, "Pd 4d": {"electrons_per_atom": 9.3, "centre_eV": -3.74, "lower_mark_eV": -5.3, "upper_mark_eV": -2.1}, "Sb 5s": {"electrons_per_atom": 1.5, "centre_eV": -10.59, "lower_mark_eV": -11.6, "upper_mark_eV": -3.9}, "Sb 5p": {"electrons_per_atom": 3.6, "centre_eV": -4.43, "lower_mark_eV": -6.6, "upper_mark_eV": -1.2}}, "states_at_the_fermi_level_per_eV_per_atom": 0.76, "mean_states_per_eV_per_atom_in_ranges_from_the_fermi_level": {"−1.5 to 0 eV": 0.6, "−0.3 to 0 eV": 0.81, "0 to 0.3 eV": 0.81, "0 to 1.5 eV": 1.07}, "shares_at_the_fermi_level_percent": {"Ti 3d": 60, "Pd 4d": 22, "Sb 5p": 3, "Sb 5s": 1, "the rest": 14}, "states_at_the_fermi_level_per_eV_per_atom_of_its_element": {"Ti 3d": 1.37, "Pd 4d": 0.33, "Sb 5s": 0.068, "Sb 5p": 0.13}}, "structure": {"cell": {"a": 8.772, "b": 4.049, "c": 11.489, "beta": 106.09}, "sites": [["Ti", "2a", 0, 0, 0], ["Ti", "2c", 0, 0, 0.5], ["Ti", "4i", 0.3318, 0, 0.34], ["Pd", "4i", 0.0052, 0, 0.7416], ["Pd", "4i", 0.3297, 0, 0.0819], ["Pd", "4i", 0.338, 0, 0.5742], ["Sb", "4i", 0.3381, 0, 0.8304]], "relaxed_in": "r²SCAN", "starting_structure": "a calculated one from the Alexandria database"}, "ground_state": {"method": "r²SCAN", "program": "our DFT code", "energy_above_hull_meV_per_atom": 112, "magnetic_order": "ferromagnetic", "kind_of_order_is_decided_in_this_method": false}, "notes_on_the_results": {"notes": ["Within 1.5 eV of the Fermi level the density of states, per eV and atom and averaged over about 0.1 eV, is highest (1.37) at +1.05 eV. Within 1.5 eV of the Fermi level it is lowest (0.44) at −1.35 eV.", "The remaining notes are on the crystal's structure and ground state.", "The magnetic order is undecided, since the lowest states are too close to rank with confidence."]}, "run_times": {"this_property": ["Our DFT code, r²SCAN single point with density of states (12 atoms, 10×10×10 k-mesh, 18×18×18 k-mesh for the density of states, spin-polarised): 12 min on 16 vCPUs (Intel Xeon)."]}}